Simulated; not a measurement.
{"material": "amorphous HfSiO₄ on monolayer MoS₂", "family": "amorphous insulators on monolayer channels", "design": {"channel": "MoS2", "host": "Hf", "guest": "Si", "share": 0.5, "nitrogen": 0}, "what": "one periodic stack of amorphous HfSiO₄ and monolayer MoS₂, with two interfaces", "formula": "Hf20Mo12H8O84S24Si20", "method": "A stack is periodic, with one perfect trigonal prismatic sheet of 12 formula units between the two faces of a film of the insulator. The film was melted and quenched alone by the learned potential PET-MAD, with every mass set to 25 u, and four hydrogens on each face, which extra anions balance (two H₂O in an oxide). Restraints kept it within 21 Å, the anions apart, and each hydrogen on an anion near its face. That potential, with D3's dispersion, laid the sheet on the film and set the stack's height. Then r²SCAN+rVV10 relaxed its atoms for up to about eight steps at Γ, and r²SCAN at one other k-point lined up the sheet and the film's middle by the potentials at their atoms. The insulator's edges are medians over 6 cells of the glass alone, which PET-MAD quenched and r²SCAN relaxed. They are from PBE0 with 1/ε∞ of exact exchange, in one snapshot of PET-MAD's zero-point and 300 K vibrations. The sheet is cut from the 2H crystal, as r²SCAN+rVV10 relaxes that. Its edges are the free sheet's in HSE06, each moved as spin–orbit coupling moves r²SCAN's. The code is our DFT code, but for the crystal, the spin–orbit shifts and the glass's ε∞, which are VASP's.", "check_against_measurements": {"summary": "This method failed its check, against 20 barriers for holes by photoemission on MoS₂ and WS₂ of one or more layers. A change of insulator was 1.31 eV off (root mean square), where 0.5 was allowed and predicting no change gives 1.28. The values were 1.0 eV off, and the worst, one each of TiO₂ and ZnO, 2.5 eV. Three changes of channel on silica were 0.95 eV off, against 0.57. Six conduction edges by internal photoemission were from 0.4 eV too low to 1.4 eV too high. These figures are from before hydrogen was tethered to the anions in the melt. The channel's gap, which the barrier for electrons subtracts, is unchecked, as are the density, the permittivity and the bonds.", "properties": {}}, "caveats": ["The barriers rest on the dipoles of the film's faces, which the potential and the assumed amount of hydrogen set, and the standard errors leave that out. The potential feels no long-range field, and nothing keeps a film unpolarised. So a stack's barriers are for the film's middle, between faces whose own can differ by 2 eV. An insulator that is grown on a sheet may meet it quite differently, and its screening of the sheet's gap isn't included.", "A stack has a gap if r²SCAN gives it over 0.3 eV at its one k-point. The others are averaged in, and the mean is unsound if they are the majority.", "By our own rule, a cell is partly crystallised if its cations' strongest Bragg peak is over half a perfect crystal's. Glassy ones have 0.15 to 0.4 of it, and some lie between.", "The hybrid's gaps of these glasses can miss those of real films by about 2 eV either way. Silica's is 9.9 eV against a measured 8.9 (Afanas'ev and Stesmans, 2000).", "The quick quench leaves defects in some films, such as molecules of water, or silicon with under four anions."], "against_photoemission": "This very pair wasn't compared. In the check's SiO₂ on monolayer MoS₂, the insulator's conduction edge over the channel's valence edge is 1.41 eV above one group's measured value. In the check's SiO₂ on multilayer MoS₂, the insulator's conduction edge over the channel's valence edge is 0.97 eV above one group's measured value. In the check's Hf₀.₆₄Al₀.₃₆O₁.₈₂ on multilayer MoS₂, the barrier for holes is 0.34 eV below one group's measured value. In the check's HfO₂ on multilayer MoS₂, the barrier for holes is 0.19 eV above the median of 2 series of measurements (whose values span 0.2 eV). This design may miss by another amount.", "this_stack": {"electron_barrier_ev": 2.846, "hole_barrier_ev": 2.626, "r2scan_gap_at_one_k_point_ev": 2.15}, "mean_of_all_stacks": {"electron_barrier_ev": 2.387, "hole_barrier_ev": 3.086, "percent_with_a_gap": 100.0}, "partly_crystallised": false, "strongest_bragg_peak_of_the_cations": 0.234, "closest_pair_across_without_hydrogen": {"atoms": "S–O", "angstrom": 3.24}, "hydrogens_on_no_anion": 0, "oxygens_with_two_or_more_hydrogens": 0, "silicons_with_under_four_anions": 0, "quench_ps": 13.8, "structure_from_learned_potential": {"lattice_angstrom": [[11.0, 0.0, 0.0], [-5.5, 9.526, 0.0], [0.0, 0.0, 29.509]], "sites_fractional": [["Mo", 0.1667, 0.6668, 0.0453], ["S", 0.8326, 0.3328, 0.9929], ["S", 0.8334, 0.3331, 0.0982], ["Mo", 0.3335, 0.9995, 0.0457], ["S", 0.9998, 0.6664, 0.993], ["S", 0.0003, 0.6659, 0.0983], ["Mo", 0.1673, 0.1658, 0.0457], ["S", 0.8348, 0.8329, 0.9935], ["S", 0.8339, 0.8329, 0.0986], ["Mo", 0.3332, 0.4978, 0.0454], ["S", 0.0002, 0.1653, 0.993], ["S", 0.0007, 0.1668, 0.0983], ["Mo", 0.4997, 0.8331, 0.0459], ["S", 0.1667, 0.4993, 0.9928], ["S", 0.167, 0.4997, 0.097], ["Mo", 0.4996, 0.3322, 0.0456], ["S", 0.1669, 0.999, 0.9932], ["S", 0.1674, 0.9998, 0.0986], ["Mo", 0.6672, 0.6655, 0.046], ["S", 0.3333, 0.3315, 0.9929], ["S", 0.3333, 0.3325, 0.0983], ["Mo", 0.8337, 0.9994, 0.0459], ["S", 0.5, 0.6659, 0.9937], ["S", 0.4995, 0.6655, 0.0983], ["Mo", 0.6664, 0.1664, 0.0457], ["S", 0.334, 0.8334, 0.993], ["S", 0.3328, 0.8329, 0.0984], ["Mo", 0.8335, 0.4995, 0.0457], ["S", 0.5001, 0.166, 0.993], ["S", 0.4999, 0.1663, 0.0983], ["Mo", 0.001, 0.8326, 0.046], ["S", 0.6668, 0.4992, 0.9931], ["S", 0.6666, 0.4987, 0.0985], ["Mo", 0.9993, 0.3321, 0.0453], ["S", 0.6671, 0.9999, 0.9932], ["S", 0.6668, 0.0002, 0.0985], ["O", 0.0201, 0.2869, 0.7583], ["Hf", 0.6076, 0.8537, 0.3697], ["Hf", 0.3385, 0.362, 0.4405], ["O", 0.7458, 0.1903, 0.7337], ["O", 0.5142, 0.8151, 0.5165], ["Si", 0.1661, 0.715, 0.4444], ["O", 0.7944, 0.5556, 0.7195], ["O", 0.5409, 0.9281, 0.6859], ["O", 0.7838, 0.9702, 0.3401], ["O", 0.2123, 0.1751, 0.466], ["Si", 0.1677, 0.4747, 0.4162], ["O", 0.8006, 0.709, 0.8172], ["O", 0.3435, 0.4683, 0.4966], ["O", 0.8798, 0.7314, 0.5169], ["O", 0.4544, 0.0235, 0.5341], ["O", 0.3182, 0.3018, 0.3689], ["O", 0.2593, 0.5857, 0.567], ["O", 0.4726, 0.8972, 0.6005], ["Si", 0.4578, 0.8105, 0.6469], ["O", 0.9789, 0.4062, 0.2942], ["O", 0.3254, 0.5179, 0.3984], ["O", 0.0568, 0.6469, 0.6092], ["Si", 0.4235, 0.8174, 0.2974], ["O", 0.4901, 0.7182, 0.3142], ["Si", 0.9313, 0.3843, 0.3471], ["O", 0.6138, 0.9043, 0.4338], ["Hf", 0.1028, 0.5073, 0.6324], ["O", 0.2544, 0.8244, 0.4854], ["O", 0.2837, 0.4497, 0.2915], ["Hf", 0.8751, 0.8698, 0.5578], ["O", 0.3417, 0.1872, 0.5422], ["Si", 0.1048, 0.8118, 0.6091], ["Hf", 0.004, 0.1274, 0.475], ["O", 0.449, 0.5073, 0.5794], ["O", 0.507, 0.6992, 0.6423], ["O", 0.4701, 0.126, 0.6208], ["Hf", 0.3218, 0.1114, 0.6633], ["O", 0.071, 0.713, 0.7411], ["O", 0.5406, 0.0786, 0.8007], ["O", 0.6623, 0.7993, 0.8994], ["O", 0.5473, 0.4543, 0.4299], ["Si", 0.671, 0.0673, 0.8231], ["O", 0.5071, 0.9232, 0.2565], ["O", 0.5622, 0.3435, 0.7773], ["O", 0.29, 0.7127, 0.6598], ["O", 0.0658, 0.9127, 0.4627], ["Hf", 0.263, 0.0256, 0.4953], ["O", 0.0732, 0.4834, 0.3762], ["O", 0.8881, 0.0499, 0.6914], ["Hf", 0.3426, 0.7989, 0.5403], ["O", 0.0594, 0.1542, 0.3368], ["O", 0.5354, 0.4754, 0.8682], ["Hf", 0.2595, 0.809, 0.715], ["O", 0.2762, 0.1894, 0.2862], ["Hf", 0.7108, 0.9607, 0.7233], ["O", 0.5627, 0.462, 0.3112], ["O", 0.1985, 0.8925, 0.6572], ["Hf", 0.2061, 0.3222, 0.738], ["O", 0.2727, 0.2927, 0.7969], ["O", 0.7022, 0.1475, 0.5785], ["O", 0.0019, 0.6492, 0.4548], ["O", 0.8167, 0.6994, 0.4275], ["O", 0.1393, 0.4868, 0.2035], ["Si", 0.2062, 0.1784, 0.5634], ["O", 0.6112, 0.6879, 0.4717], ["Si", 0.8651, 0.1844, 0.5706], ["O", 0.8917, 0.0632, 0.595], ["O", 0.9793, 0.8449, 0.6091], ["Si", 0.6484, 0.6221, 0.4289], ["Si", 0.2126, 0.1651, 0.3374], ["O", 0.1542, 0.3732, 0.6711], ["O", 0.2091, 0.8768, 0.5662], ["O", 0.3848, 0.0798, 0.443], ["Hf", 0.1643, 0.5158, 0.2672], ["Hf", 0.3523, 0.0004, 0.3826], ["Si", 0.5705, 0.6236, 0.6105], ["O", 0.4957, 0.2858, 0.6943], ["O", 0.6602, 0.2414, 0.2648], ["O", 0.5058, 0.1711, 0.3537], ["Hf", 0.6301, 0.3283, 0.3192], ["O", 0.4116, 0.503, 0.7315], ["Si", 0.5323, 0.0681, 0.5822], ["Si", 0.8798, 0.2898, 0.7704], ["O", 0.8126, 0.2231, 0.8194], ["Si", 0.9156, 0.1025, 0.3645], ["O", 0.3762, 0.1444, 0.8664], ["Si", 0.9392, 0.7513, 0.4658], ["O", 0.3644, 0.0233, 0.7229], ["O", 0.9197, 0.0553, 0.4158], ["O", 0.9252, 0.2163, 0.52], ["O", 0.3583, 0.7208, 0.7474], ["O", 0.1869, 0.1656, 0.7008], ["O", 0.262, 0.7157, 0.2844], ["O", 0.4609, 0.907, 0.3455], ["O", 0.6904, 0.7455, 0.5821], ["Hf", 0.0345, 0.173, 0.648], ["O", 0.6038, 0.67, 0.3813], ["O", 0.2278, 0.7932, 0.3979], ["Si", 0.9407, 0.557, 0.7279], ["O", 0.6323, 0.0173, 0.8746], ["Hf", 0.634, 0.6697, 0.8491], ["O", 0.7997, 0.9412, 0.5011], ["O", 0.193, 0.3193, 0.5654], ["O", 0.9067, 0.4482, 0.77], ["Si", 0.3149, 0.4776, 0.5488], ["O", 0.9635, 0.31, 0.6086], ["O", 0.6161, 0.5448, 0.647], ["Hf", 0.595, 0.4904, 0.7091], ["Hf", 0.4328, 0.5103, 0.3377], ["Hf", 0.4323, 0.3089, 0.8301], ["O", 0.4876, 0.651, 0.8075], ["O", 0.2024, 0.0245, 0.3567], ["O", 0.0698, 0.055, 0.5363], ["O", 0.7031, 0.9664, 0.7904], ["O", 0.193, 0.5865, 0.4552], ["O", 0.8097, 0.4225, 0.3523], ["O", 0.1882, 0.1359, 0.6178], ["Si", 0.638, 0.8441, 0.4813], ["Hf", 0.5549, 0.1812, 0.7446], ["O", 0.8744, 0.225, 0.3637], ["O", 0.1139, 0.3219, 0.4383], ["Si", 0.4659, 0.6624, 0.7543], ["O", 0.6202, 0.748, 0.7292], ["O", 0.9975, 0.5029, 0.6868], ["H", 0.5596, 0.024, 0.2614], ["H", 0.2814, 0.2697, 0.2713], ["H", 0.1575, 0.4975, 0.1716], ["H", 0.7494, 0.2762, 0.2502], ["H", 0.6496, 0.9437, 0.8863], ["H", 0.6179, 0.7714, 0.9287], ["H", 0.8726, 0.7045, 0.8003], ["H", 0.4074, 0.0783, 0.8718]]}, "structure_after_r2scan": {"lattice_angstrom": [[11.0, 0.0, 0.0], [-5.5, 9.526, 0.0], [0.0, 0.0, 29.509]], "sites_fractional": [["Mo", 0.2231, 0.6706, 0.0414], ["S", 0.8891, 0.3367, 0.9885], ["S", 0.8893, 0.3367, 0.0944], ["Mo", 0.3896, 0.0036, 0.0414], ["S", 0.0563, 0.6703, 0.9886], ["S", 0.0564, 0.6701, 0.0944], ["Mo", 0.2227, 0.1701, 0.0414], ["S", 0.8897, 0.8367, 0.9888], ["S", 0.8899, 0.8369, 0.0946], ["Mo", 0.3893, 0.5026, 0.0415], ["S", 0.0555, 0.1696, 0.9885], ["S", 0.0562, 0.1702, 0.0944], ["Mo", 0.5561, 0.8371, 0.0417], ["S", 0.2227, 0.5032, 0.9886], ["S", 0.2227, 0.5033, 0.094], ["Mo", 0.5561, 0.3368, 0.0414], ["S", 0.2227, 0.0033, 0.9885], ["S", 0.2231, 0.0038, 0.0944], ["Mo", 0.7234, 0.67, 0.0418], ["S", 0.3894, 0.3365, 0.9884], ["S", 0.3893, 0.3363, 0.0944], ["Mo", 0.8894, 0.0033, 0.0417], ["S", 0.5563, 0.6696, 0.9893], ["S", 0.5559, 0.6698, 0.0945], ["Mo", 0.7227, 0.1703, 0.0415], ["S", 0.3899, 0.8371, 0.9885], ["S", 0.3893, 0.8371, 0.0944], ["Mo", 0.8897, 0.5034, 0.0415], ["S", 0.5562, 0.1703, 0.9884], ["S", 0.556, 0.1702, 0.0943], ["Mo", 0.0564, 0.8368, 0.0416], ["S", 0.7231, 0.5036, 0.9886], ["S", 0.723, 0.503, 0.0945], ["Mo", 0.0555, 0.3363, 0.0414], ["S", 0.7229, 0.0037, 0.9888], ["S", 0.7227, 0.0037, 0.0946], ["O", 0.0076, 0.2787, 0.7621], ["Hf", 0.5834, 0.8492, 0.3706], ["Hf", 0.3164, 0.3615, 0.442], ["O", 0.7351, 0.1799, 0.7364], ["O", 0.4903, 0.8082, 0.5171], ["Si", 0.1454, 0.7139, 0.448], ["O", 0.7822, 0.5352, 0.7161], ["O", 0.544, 0.9385, 0.6872], ["O", 0.7601, 0.9689, 0.3424], ["O", 0.1897, 0.1735, 0.467], ["Si", 0.1466, 0.4756, 0.418], ["O", 0.8026, 0.7321, 0.799], ["O", 0.3195, 0.4626, 0.4999], ["O", 0.8539, 0.7323, 0.5182], ["O", 0.4348, 0.0199, 0.5366], ["O", 0.2957, 0.2996, 0.3705], ["O", 0.2374, 0.5795, 0.5716], ["O", 0.4753, 0.9016, 0.6012], ["Si", 0.4504, 0.8189, 0.6494], ["O", 0.9638, 0.4025, 0.2957], ["O", 0.3037, 0.5171, 0.3999], ["O", 0.0174, 0.6294, 0.6144], ["Si", 0.4019, 0.8116, 0.2974], ["O", 0.47, 0.7144, 0.3146], ["Si", 0.9125, 0.3838, 0.3481], ["O", 0.591, 0.9024, 0.4344], ["Hf", 0.1005, 0.5171, 0.6338], ["O", 0.2319, 0.8233, 0.4896], ["O", 0.265, 0.4471, 0.2917], ["Hf", 0.8503, 0.8697, 0.5593], ["O", 0.3193, 0.1811, 0.5432], ["Si", 0.0729, 0.7972, 0.6133], ["Hf", 0.9833, 0.1301, 0.4768], ["O", 0.4308, 0.5065, 0.5823], ["O", 0.4846, 0.6949, 0.6464], ["O", 0.4426, 0.1115, 0.6227], ["Hf", 0.2955, 0.0939, 0.6662], ["O", 0.0397, 0.7188, 0.7541], ["O", 0.5273, 0.0588, 0.7999], ["O", 0.6882, 0.8161, 0.8927], ["O", 0.5246, 0.4526, 0.4316], ["Si", 0.658, 0.0548, 0.8253], ["O", 0.4873, 0.9199, 0.2572], ["O", 0.5529, 0.328, 0.7755], ["O", 0.2796, 0.7296, 0.656], ["O", 0.046, 0.9085, 0.4643], ["Hf", 0.2439, 0.0258, 0.4943], ["O", 0.0501, 0.4849, 0.3789], ["O", 0.8825, 0.0502, 0.6926], ["Hf", 0.3249, 0.7992, 0.5436], ["O", 0.0369, 0.15, 0.3391], ["O", 0.5697, 0.5166, 0.856], ["Hf", 0.213, 0.7808, 0.7163], ["O", 0.2524, 0.1857, 0.2876], ["Hf", 0.7077, 0.9619, 0.7258], ["O", 0.5396, 0.4566, 0.3121], ["O", 0.1539, 0.876, 0.6628], ["Hf", 0.1962, 0.3221, 0.7404], ["O", 0.2745, 0.2996, 0.7976], ["O", 0.6877, 0.1578, 0.5806], ["O", 0.9813, 0.6456, 0.4593], ["O", 0.7968, 0.6939, 0.4287], ["O", 0.1213, 0.4761, 0.2017], ["Si", 0.1849, 0.1709, 0.5656], ["O", 0.5929, 0.6882, 0.4722], ["Si", 0.8507, 0.1929, 0.5735], ["O", 0.8752, 0.0696, 0.5973], ["O", 0.9532, 0.8379, 0.6088], ["Si", 0.6286, 0.6202, 0.4296], ["Si", 0.1905, 0.1625, 0.339], ["O", 0.1391, 0.3774, 0.6742], ["O", 0.1911, 0.8611, 0.5742], ["O", 0.3667, 0.0795, 0.4431], ["Hf", 0.1446, 0.5088, 0.2658], ["Hf", 0.3326, 0.9973, 0.3826], ["Si", 0.5508, 0.6222, 0.6144], ["O", 0.4784, 0.2671, 0.6944], ["O", 0.6331, 0.2322, 0.2648], ["O", 0.4876, 0.1682, 0.3546], ["Hf", 0.6092, 0.3243, 0.319], ["O", 0.4058, 0.4979, 0.7307], ["Si", 0.5172, 0.0672, 0.5841], ["Si", 0.8666, 0.2816, 0.7735], ["O", 0.7967, 0.2128, 0.822], ["Si", 0.8932, 0.1008, 0.3666], ["O", 0.4097, 0.1858, 0.8706], ["Si", 0.9173, 0.748, 0.4678], ["O", 0.341, 0.0014, 0.7231], ["O", 0.8985, 0.0546, 0.4181], ["O", 0.9109, 0.2223, 0.5229], ["O", 0.3348, 0.7055, 0.7414], ["O", 0.178, 0.169, 0.7023], ["O", 0.2416, 0.7082, 0.2833], ["O", 0.4342, 0.8991, 0.3459], ["O", 0.6687, 0.7473, 0.5861], ["Hf", 0.0235, 0.1779, 0.649], ["O", 0.5838, 0.6679, 0.3821], ["O", 0.2072, 0.7934, 0.4018], ["Si", 0.9318, 0.5621, 0.7346], ["O", 0.6147, 0.0067, 0.8768], ["Hf", 0.6492, 0.7094, 0.8359], ["O", 0.7757, 0.9431, 0.5028], ["O", 0.1753, 0.3142, 0.5705], ["O", 0.8941, 0.4394, 0.7717], ["Si", 0.2949, 0.4725, 0.5524], ["O", 0.9503, 0.3178, 0.612], ["O", 0.5969, 0.5397, 0.6493], ["Hf", 0.5809, 0.4699, 0.7095], ["Hf", 0.4118, 0.5068, 0.3387], ["Hf", 0.4455, 0.3338, 0.8293], ["O", 0.4696, 0.656, 0.8047], ["O", 0.1825, 0.0223, 0.3582], ["O", 0.0473, 0.0533, 0.5377], ["O", 0.6975, 0.9527, 0.7954], ["O", 0.1753, 0.5868, 0.4578], ["O", 0.7893, 0.4207, 0.3512], ["O", 0.1663, 0.1245, 0.6195], ["Si", 0.616, 0.843, 0.482], ["Hf", 0.5343, 0.1566, 0.7439], ["O", 0.8555, 0.2256, 0.3658], ["O", 0.0922, 0.3227, 0.4404], ["Si", 0.4503, 0.6582, 0.7509], ["O", 0.6075, 0.7519, 0.7288], ["O", 0.042, 0.5602, 0.697], ["H", 0.5371, 0.0212, 0.262], ["H", 0.2591, 0.267, 0.2727], ["H", 0.1605, 0.4836, 0.1721], ["H", 0.718, 0.2642, 0.2477], ["H", 0.6459, 0.9439, 0.8895], ["H", 0.6651, 0.7761, 0.9227], ["H", 0.895, 0.7519, 0.7902], ["H", 0.43, 0.1134, 0.8786]]}, "definitions": "The barrier for holes is the channel's valence edge less the insulator's, and that for electrons is the insulator's conduction edge less the channel's. By our own rule, the glass's valence edge passes over one filled level for every 20 anions, which in oxides usually puts it 0.2 to 0.7 eV under the highest, and with nitrogen can put it further. Its conduction edge passes over up to as many empty levels that are spread over fewer than ten atoms.", "run_times": ["r²SCAN and HSE06 on the channel in our DFT code, 2 runs (3 to 12 atoms): 8 to 30 s each on 16 vCPUs (AMD EPYC, Intel Xeon).", "melt, quench and vibrations of the glass with PET-MAD, 6 runs (108 atoms): 848 to 2,033 s each on 4 vCPUs (AMD EPYC, Intel Xeon).", "r²SCAN relaxation of the glass in our DFT code, 6 runs (108 atoms): 125 to 521 s each on 16 vCPUs (AMD EPYC, Intel Xeon).", "levels of the glass in our DFT code, once with HSE06 and twice with dielectric-dependent PBE0, 6 runs (108 atoms): 339 to 556 s each on 16 vCPUs (AMD EPYC).", "melt and quench of the film with PET-MAD, 16 runs (132 atoms): 2,265 to 6,632 s each on 4 vCPUs (AMD EPYC).", "relaxation of the sheet on the film with PET-MAD and D3, 16 runs (168 atoms): 445 to 713 s each on 4 vCPUs (AMD EPYC).", "r²SCAN+rVV10 relaxation of the stack in our DFT code, 16 runs (168 atoms): 83 to 135 s each on 16 vCPUs (AMD EPYC, Intel Xeon)."]}